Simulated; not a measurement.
{"formula": "ZnCr2TiO6", "space_group": "R3", "property": "effective masses", "method": {"name": "r²SCAN+U without spin–orbit coupling or phonons, as the bare bands' conductivity masses, averaged over each edge's carriers at 300 K", "program": "The DFT code and BoltzTraP2 26.3.1"}, "notes": ["A carrier's mass is the harmonic mean over directions.", "The distance to the next band is the least at one k-point, among the states within 0.1 eV of the edge.", "A density-of-states mass is that of one band with both spins which would hold as many carriers.", "The moments are held in their order, which a real crystal may have lost at 300 K. Another order, even of nearly the same energy, can halve or double a heavy mass.", "These masses can depend strongly on the U, and with the same U two codes differed by a quarter in one of our tests. Real carriers in such a crystal may hop as small polarons, which are left out.", "Coordinates of k are in the reciprocal axes of the conventional cell.", "The remaining notes are on the crystal's structure and ground state.", "In our tests on oxides, the gap in r²SCAN with a U missed measured ones by 0.5 eV on average, and was about as often too wide as too narrow.", "r²SCAN+U can choose the wrong magnetic order, or give one to a crystal that really has none."], "caution": "Some of these results are doubtful; see the notes after them.", "structure": {"cell": {"a": 5.045, "c": 13.645}, "sites": [["Zn", "3a", 0, 0, 0], ["Cr", "3a", 0, 0, 0.2161], ["Cr", "3a", 0, 0, 0.7173], ["Ti", "3a", 0, 0, 0.5135], ["O", "9b", -0.0013, 0.3151, 0.1249], ["O", "9b", 0.0484, 0.6854, 0.2863]], "relaxed_in": "r²SCAN+U (U = 1 eV on Cr and 1.4 eV on Ti)", "starting_structure": "a calculated one from the Alexandria database"}, "values": {"electron_mass_mₑ": 4.3, "electron_masses_by_direction_mₑ": {"in the ab plane": 5.4, "along c": 3.0}, "electron_density_of_states_mass_mₑ": 9.0, "effective_density_of_conduction_states_at_300_K_per_cm3": 6.7e+20, "conduction_bottom_at": "zone-boundary point k = (0, 0.5, 1)", "distance_to_the_next_conduction_band_of_its_spin_eV": 0.0, "distance_to_the_conduction_bottom_of_the_other_spin_eV": 0.01, "hole_mass_mₑ": 5.6, "hole_masses_by_direction_mₑ": {"in the ab plane": 7.0, "along c": 4.0}, "hole_density_of_states_mass_mₑ": 5.8, "effective_density_of_valence_states_at_300_K_per_cm3": 3.5e+20, "valence_top_at": "near k = (0, 0, 1)", "distance_to_the_next_valence_band_of_its_spin_eV": 0.0, "distance_to_the_valence_top_of_the_other_spin_eV": 1.07}, "ground_state": {"method": "r²SCAN+U", "program": "dft", "energy_above_hull_meV_per_atom": 70, "magnetic_order": "ferromagnetic"}, "notes_on_the_results": {"on_the_method": {"known_error": "We have no test on magnets or on bands as narrow as its electrons' and holes', whose masses depend strongly on the functional and the U, and whose real carriers often hop as small polarons."}}, "run_times": {"this_property": ["r²SCAN+U single point with band energies, 6 runs (10 atoms, 8×8×8 k-mesh, spin-polarised): from 9 s (bands at 1 k-point) to 30 s (bands at 320 k-points) on 16 vCPUs (AMD EPYC), summing to 2.0 min.", "BoltzTraP2, band interpolation and Boltzmann transport (10 atoms, 10 bands, 572 irreducible k-points): 12 s on 4 vCPUs (AMD EPYC).", "Together these used 33 vCPU-minutes."]}}